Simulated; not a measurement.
{"formula": "LiCdWF8", "space_group": "I-4", "property": "electric field gradients and quadrupole couplings", "method": {"name": "r²SCAN+U (U = 3 eV on W)", "program": "dft", "known_error": "In our tests on 74 crystals, none a known magnet or with a U, 83 quadrupole couplings lay typically 10% from the measured ones, but small ones can be far off, and in four salts with nearly degenerate d orbitals Fe's Mössbauer splittings were mostly 1.6 to 3 times too large."}, "notes": ["The gradients are for atoms at rest. Vzz is the tensor's principal value of largest size. A coupling is the size of eQVzz/h, for the isotope's tabulated quadrupole moment Q (Stone, IAEA, INDC(NDS)-0833, 2021). A site's number counts its element's sites in the structure's order.", "Spin–orbit coupling is left out, which can move the gradients at and beside W. In our tests it moved some heavy elements' by next to nothing, and Bi's in Bi₂Se₃ by over half.", "We haven't compared a gradient at W with measurement, so the known error doesn't cover it.", "The gradients are those of the magnetic state, whose order, uneven filling of the orbitals or slight distortion can give a site a gradient or an asymmetry that the structure's symmetry forbids. Where it makes a site's atoms differ, the largest is given. An NQR line leaves out the hyperfine field of that order, which would split it.", "The remaining notes are on the crystal's structure and ground state.", "The gap in r²SCAN+U may be too narrow, but a U on Mo or W can also open a gap in a crystal that is really a metal.", "The magnetic orders were compared without spin–orbit coupling, which is strong on W, and can change which is lowest.", "r²SCAN+U can choose the wrong magnetic order, or give one to a crystal that really has none.", "A U can give moments to a compound with one d electron that really has none, as it does the metal SrVO₃, and VO₂, whose ions really pair."], "caution": "The crystal's structure or ground state is in some doubt; see the notes after the results.", "values": {"sites": {"Li": {"Vzz_1e21_V_per_m2": 0.198, "asymmetry": 0.0, "Vzz_axis": "along c", "isotope": "7Li", "quadrupole_coupling_size_MHz": 0.191, "highest_NQR_line_MHz": 0.096}, "Cd": {"Vzz_1e21_V_per_m2": -2.95, "asymmetry": 0.0}, "W": {"Vzz_1e21_V_per_m2": 11.8, "asymmetry": 0.0}, "F1": {"Vzz_1e21_V_per_m2": 13.0, "asymmetry": 0.23}, "F2": {"Vzz_1e21_V_per_m2": 11.8, "asymmetry": 0.46}}}, "structure": {"cell": {"a": 5.069, "c": 10.22}, "sites": [["Li", "2a", 0, 0, 0], ["Cd", "2c", 0, 0.5, 0.25], ["W", "2b", 0, 0, 0.5], ["F", "8g", 0.1416, 0.1922, 0.652], ["F", "8g", 0.189, 0.7144, 0.0698]], "relaxed_in": "r²SCAN+U (U = 3 eV on W)", "starting_structure": "a calculated one, made by putting other elements into a structure from the Materials Project or the Crystallography Open Database and relaxing it with the learned potential PET-OMat"}, "ground_state": {"method": "r²SCAN+U", "program": "dft", "energy_above_hull_meV_per_atom": 19, "magnetic_order": "ferromagnetic", "kind_of_order_is_decided_in_this_method": false}, "notes_on_the_results": {"notes": ["The remaining notes are on the crystal's structure and ground state.", "The magnetic order is undecided, since the lowest states are too close to rank with confidence.", "The gap depends on the order: in r²SCAN+U and on the same k-points, another state, with opposed spins and no net moment, has a gap that is 0.12 eV wider.", "The electrons with a U may settle in several states, and this is the lowest that a search found in this cell."]}, "run_times": {"this_property": ["r²SCAN+U single point with electric field gradients (11 atoms, 288 k-points, spin-polarised): 59 s on 4 vCPUs (Intel Xeon)."]}}